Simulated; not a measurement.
{"formula": "YAuZn", "space_group": "Pnma", "property": "electric field gradients and quadrupole couplings", "method": {"name": "r²SCAN", "program": "dft", "known_error": "These runs use's own PAW data, which differ from the ground state's."}, "notes": ["The gradients are for atoms at rest. Vzz is the tensor's principal value of largest size. A coupling is the size of eQVzz/h, for the isotope's tabulated quadrupole moment Q (Stone, IAEA, INDC(NDS)-0833, 2021).", "Spin–orbit coupling is left out, which can move the gradients at and beside Au. In our tests it moved some heavy elements' by next to nothing, and Bi's in Bi₂Se₃ by over half."], "caution": "Some of these results are doubtful; see the notes after them.", "structure": {"cell": {"a": 6.954, "b": 4.52, "c": 7.747}, "sites": [["Y", "4c", 0.0052, 0.25, 0.2112], ["Au", "4c", 0.279, 0.25, 0.9105], ["Zn", "4c", 0.192, 0.25, 0.5797]], "relaxed_in": "r²SCAN", "starting_structure": "a calculated one from the Alexandria database"}, "values": {"sites": {"Y": {"Vzz_1e21_V_per_m2": 1.34, "asymmetry": 0.3}, "Au": {"Vzz_1e21_V_per_m2": 31.2, "asymmetry": 0.24, "Vzz_axis": "at 88° to its shortest bond (to Zn)", "isotope": "197Au", "quadrupole_coupling_size_MHz": 412, "highest_NQR_line_MHz": 208}, "Zn": {"Vzz_1e21_V_per_m2": 7.09, "asymmetry": 0.02, "isotope": "67Zn", "quadrupole_coupling_size_MHz": 20.9, "highest_NQR_line_MHz": 6.28}}}, "ground_state": {"method": "r²SCAN", "program": "dft", "energy_above_hull_meV_per_atom": 0, "magnetic_order": "none"}, "notes_on_the_results": {"notes": ["By Löwdin's projections in the DFT code, Au's d orbitals hold 9.63 electrons, and dxy + dx²−y² − (dxz + dyz)/2 − dz² is −0.01, with z along the axis of Vzz. These counts move charge from anions to cations, so they compare only between sites with like neighbours, and to about 0.03 electron. A positive imbalance makes Vzz more positive, but uneven p orbitals, which aren't counted, often outweigh it.", "The gradient at Au is less sure than the known error says. Those of linear gold(I) were 11 to 38% too small, and those of square-planar gold(III) up to 1.9 mm/s off, most of all where the measured one is near zero.", "At Y and Zn, a coarser mesh of k-points may change the gradient by up to a quarter, or by 0.04 × 10²¹ V/m² where it is small."]}, "run_times": {"this_property": ["r²SCAN single point with electric field gradients (12 atoms, 770 k-points): 54 s on 4 vCPUs (Intel Xeon).", "r²SCAN single point with electric field gradients on a coarser k-mesh as a check (12 atoms, 400 k-points): 24 s on 4 vCPUs (Intel Xeon).", "r²SCAN single point (12 atoms, 400 k-points): 23 s on 16 vCPUs (Intel Xeon).", "Together these used 11 vCPU-minutes."]}}